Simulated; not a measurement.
{"formula": "BaMgO2", "space_group": "P4/nmm", "property": "point defect", "of": {"defect": "Al on Mg's site"}, "method": {"name": "r²SCAN supercell at one k-point, searched from several starting structures in PBEsol, corrected for its size, and set against HSE06's band edges", "program": "VASP 6.6.1, with our DFT code for the band edges and the permittivity, and pydefect 0.10.1 for the correction"}, "notes": ["Charges from +1 to −1 were calculated, in a supercell of 64 atoms whose images lie 11.1 Å apart. There, at one mean-value k-point, away from Γ, VASP relaxed eleven defect structures with PBEsol, and then, with r²SCAN, the best at each charge that the defect held. A relaxation stops, often at its first step in the second functional, once it is predicted to gain under 4 meV more in the first or 8 meV in the second, and that gain is counted. One that runs out of steps may have up to 50 meV left. The size correction (after Kumagai and Oba) uses a static permittivity of 19.3 to 19.4 by axis.", "The remaining notes are on the crystal's structure and ground state.", "The gap in r²SCAN is typically 20 to 30% too narrow, by our tests."], "caution": "Some of these results are doubtful; see the notes after them.", "values": {"host_band_gap_eV": 4.19, "stable_charges": [1, 0], "transition_levels": [{"charges": "+1/0", "above_valence_band_eV": 4.17, "below_conduction_band_eV": 0.02, "kind": "shallow donor"}], "formation_energy_with_fermi_level_at_valence_band_top_eV": {"+1": -3.27, "0": 0.9}, "formation_energy_with_fermi_level_in_mid_gap_eV": -1.17, "growth_for_these_energies": {"favours_the_defect": "most", "chemical_potentials_from_elements_at_0_K_eV": {"Al": -1.07, "Mg": -0.49}, "in_equilibrium_with": ["the phases into which the crystal would decompose, in its place", "solid BaO from the Materials Project", "solid MgO from the Materials Project", "solid Ba₃AlO₄ from the Materials Project"]}}, "structure": {"origin_choice": 2, "cell": {"a": 3.935, "c": 7.799}, "sites": [["Ba", "2c", 0.25, 0.25, 0.3227], ["Mg", "2c", 0.25, 0.25, 0.921], ["O", "2a", 0.75, 0.25, 0], ["O", "2c", 0.25, 0.25, 0.6609]], "relaxed_in": "r²SCAN", "starting_structure": "a calculated one from the Alexandria database"}, "ground_state": {"method": "r²SCAN", "program": "our DFT code", "energy_above_hull_meV_per_atom": 35, "magnetic_order": "none"}, "notes_on_the_results": {"notes": ["Aligned by the mean electrostatic potential, HSE06's valence-band top lies 0.80 eV below r²SCAN's, and its conduction-band bottom 0.25 eV above r²SCAN's, whose gap is 3.14 eV with the supercell's settings. Unless it is said below, a deep level stays put while those edges move, so its depth changes by that edge's shift.", "The level (+1/0) is shallow: no deeper state of its electron was found by a search that began in PBEsol, and a hydrogen-like model with a calculated band mass of 0.49 free-electron masses binds it by roughly 0.018 eV.", "At a charge of +1, it has 5 O at 1.81 to 1.92 Å, where Mg had 5 O at 2.03 to 2.06 Å.", "These energies put the crystal 35 meV per atom above its competing phases of other formulas, so it is taken as level with them, which narrows the chemical potentials' range or fixes them.", "At a charge of −1 the extra electrons spread widely from each of the search's usual starting structures that settled in PBEsol, whose conduction band lies too low. So four distorted starting structures were relaxed again at a k-point where that band lies 0.69 eV higher. The lowest structure that kept those electrons localised was relaxed in r²SCAN at the usual k-point, and kept them there too.", "With the Fermi level at the valence-band top, the formation energy is 8.25 eV at a charge of −1. By these runs that charge is never stable, and in a larger cell the defect may not keep it.", "O₂ is taken as no richer than at 1000 K and 1 bar, and all else is at 0 K. With the Fermi level less than 3.27 eV above the valence-band top its energy is below zero, so it would form until it had pushed the Fermi level back.", "Only the nearest neighbours are listed, so longer bonds may be left out. HSE06 often makes so wide a gap too narrow, by a few tenths of an eV or, in the widest, by over 2 eV, so levels may lie further from one edge or both than is given, and one just inside the true gap may be missed. The edges' error also passes into the formation energies of charged states, and of those with a shallow or localised carrier."], "on_the_method": {"known_error": "Twenty donors' levels were 0.15 eV from measured ones on average, but the seven deeper than 0.1 eV were 0.4 off and the worst 1.4; formation energies were 0.5 eV off for Schottky and Frenkel pairs, nearly all in halides, and a like calculation of neutral oxygen vacancies was 0.8 eV off."}}, "run_times": {"this_property": ["Our DFT code, r²SCAN single point (8 atoms, 64 k-points): 3 s on 4 vCPUs (AMD EPYC).", "Our DFT code, HSE06 single point with band energies (8 atoms, 75 k-points, bands at 3 k-points): 34 s on 16 vCPUs (Intel Xeon).", "Our DFT code, r²SCAN single point with band energies (8 atoms, 144 k-points, bands at 4 k-points): 4 s on 4 vCPUs (AMD EPYC).", "Our DFT code, r²SCAN DFPT Γ-point phonons, permittivity and Born charges with their ground state (8 atoms, 64 k-points, further k-points of its own for the field's response): 36 s on 4 vCPUs (AMD EPYC).", "pydefect, finite-size charge corrections, 11 runs: 2 to 3 s each on 4 vCPUs, summing to 23 s.", "Its runs, timed or not, include those on the perfect crystal, and any on an element, but not those behind its hull of competing phases."]}}